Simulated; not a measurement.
{"formula": "C12H8Cl2N2Pb", "space_group": "C2/c", "property": "relaxed structure and formation energy", "method": {"name": "r²SCAN+rVV10", "program": "our DFT code", "known_error": "On molecular and organic crystals with hydrogen in our tests, none with a Hubbard U, it put 14 formation energies 0.1 eV per atom below their measured enthalpies, and made volumes 5% too small, on average. Its competing phases and elements may have used any of our builds. Put on one zero, their energies agreed within 0.13 meV per atom in nine of ten, but about one magnetic run in fifty ended in another state."}, "notes": ["The values with spin–orbit coupling rest on a further run, with no atom moved. All the others leave it out. In our tests on six compounds, our DFT code and VASP differed by 0.01 eV per atom on average in the coupling's effect on the formation energy.", "The hull is built from a list of measured and predicted phases of these elements, in the same method. Most of those were relaxed by a learned potential and then loosely by DFT, which in a few left the potential's cell as it was.", "Without spin–orbit coupling, which lowers free atoms of Tl, Pb, Bi and Po, the cohesive energy is too high.", "The formation energy leaves out zero-point energy, which matters with so much hydrogen.", "An organic compound can lie far above the hull and still keep, since its bonds change only over high barriers.", "The groups are judged by their atoms' distances, and leave out bonds to metals.", "A label such as H1 counts that element's sites, in the structure's order.", "The formation energy is relative to N₂ molecules, H₂ molecules, fcc Pb, graphite and Cl₂ molecules.", "Our list of phases has no other structure of this formula, so none was compared.", "Without spin–orbit coupling, the gap in r²SCAN+rVV10 of a halide of Tl or Pb is typically about 10% too narrow."], "structure": {"cell": {"a": 15.591, "b": 10.128, "c": 8.1, "beta": 103.99}, "sites": [["N", "8f", 0.0718, 0.245, 0.3884], ["H", "8f", 0.0676, 0.2061, 0.8685], ["H", "8f", 0.1652, 0.341, 0.5698], ["H", "8f", 0.1838, 0.0828, 0.0695], ["H", "8f", 0.2427, 0.1344, 0.6938], ["Pb", "4e", 0, 0.4532, 0.25], ["C", "8f", 0.037, 0.1145, 0.8145], ["C", "8f", 0.0382, 0.1285, 0.3205], ["C", "8f", 0.0763, 0.0064, 0.3851], ["C", "8f", 0.1421, 0.2448, 0.5187], ["C", "8f", 0.1524, 0.0095, 0.52], ["C", "8f", 0.1851, 0.1289, 0.5878], ["Cl", "8f", 0.1253, 0.4118, 0.048]], "relaxed_in": "r²SCAN+rVV10", "before_relaxation": {"source": "a measured one from the Crystallography Open Database", "space_group": "C2/c", "cell": {"a": 15.991, "b": 10.25, "c": 8.244, "beta": 106.39}, "sites": [["N", "8f", 0.0719, 0.2434, 0.388], ["H", "8f", 0.0617, 0.194, 0.857], ["H", "8f", 0.1638, 0.3173, 0.5672], ["H", "8f", 0.1767, 0.0705, 0.064], ["H", "8f", 0.2345, 0.1325, 0.6849], ["Pb", "4e", 0, 0.4475, 0.25], ["C", "8f", 0.0363, 0.1149, 0.814], ["C", "8f", 0.0369, 0.1248, 0.3202], ["C", "8f", 0.0767, 0.0063, 0.3903], ["C", "8f", 0.1416, 0.2379, 0.5193], ["C", "8f", 0.1496, 0.0074, 0.521], ["C", "8f", 0.185, 0.1281, 0.5931], ["Cl", "8f", 0.1189, 0.4146, 0.0511]]}}, "values": {"formation_energy_eV_per_atom": -0.155, "energy_above_hull_meV_per_atom": 183, "cohesive_energy_eV_per_atom": 5.22, "band_gap_eV": 2.44, "gap_is_direct": true, "least_direct_gap_eV": 2.44, "density_g_per_cm3": 2.45, "volume_Å3_per_atom": 12.41, "magnetic_order": "none", "formation_energy_with_spin_orbit_eV_per_atom": -0.144, "band_gap_with_spin_orbit_eV": 2.4, "least_direct_gap_with_spin_orbit_eV": 2.4, "covalent_groups_of_non_metals_per_formula_unit": {"C12H8N2": 1}, "dimensions_of_bonding": 1, "is_polar": false, "nearest_neighbours_Å": {"H–C": 1.08, "N–C": 1.33, "C–C": 1.36, "N–Pb": 2.52, "H–Cl": 2.57}, "neighbours": {"N": "2 C at 1.33 and 1.35 Å (119° apart) and 1 Pb at 2.52 Å", "H1, H2, H3 and H4": "1 C at 1.08 to 1.09 Å", "Pb": "2 N at 2.52 Å (66° apart) and 4 Cl (2 at 2.87 and 2 at 3.04 Å)", "C1, C5 and C6": "1 H at 1.08 to 1.09 Å and 2 C at 1.36 to 1.43 Å (C–C–C 119 to 121°)", "C2": "1 N at 1.35 Å and 2 C at 1.42 and 1.44 Å", "C3": "3 C (1 at 1.41, 1 at 1.42 and 1 at 1.43 Å)", "C4": "1 H at 1.09 Å, 1 N at 1.33 Å and 1 C at 1.40 Å (N–C–C 123°)", "Cl": "3 H (1 at 2.57, 1 at 2.58 and 1 at 2.60 Å) (bonded to other atoms) and 2 Pb at 2.87 and 3.04 Å (Pb–Cl–Pb 90°)"}, "shortest_distances_of_other_pairs_Å": {"Pb–C": 3.37}, "lowest_mixture_of_other_formulas": [{"formula": "NH4Cl", "space_group": "P-43m", "share_of_atoms": 0.48, "formation_energy_eV_per_atom": -0.706, "structure_is_from": "the Materials Project"}, {"formula": "C", "share_of_atoms": 0.48}, {"formula": "Pb", "share_of_atoms": 0.04}], "energy_above_that_mixture_meV_per_atom": 183}, "measured": ["Measured at an unlisted temperature: a = 15.991 Å, b = 10.250 Å, c = 8.244 Å and β = 106.39° (Tian et al., Dalton Transactions, 2022; COD 7710434). The relaxed volume is 4.3% smaller. In the measured cell, the relaxed fractional coordinates put every atom but H within 0.12 Å of its measured place, and every H within 0.25 Å. A measured place of H is often rough, above all where it was found with X-rays, which hardly see H and put it too near the atom that it is bonded to."], "notes_on_the_results": {"notes": ["DFT reaches this structure both by itself and after a learned potential has taken the relaxation's first steps. No distortion of lower symmetry was looked for, except any that an order of spins or orbitals brings, so the crystal may be unstable against one.", "Through its 2 N and 4 Cl, Pb shares edges with 2 Pb. That count leaves out C.", "The strongest bonds, judged by their lengths, form chains, and the shortest contact between those is H–Cl at 2.57 Å. Between atoms other than H it is C–C at 3.28 Å.", "No moments survive from a start with parallel spins.", "The band gap is direct, at the zone-boundary point k = (1, 0, 0). Here k is in the reciprocal axes of the conventional cell."]}, "run_times": {"relaxation_and_ground_state": ["The learned potential PET-MAD, first guess at the structure, which DFT may not use (50 atoms): 25 s on 4 vCPUs (AMD EPYC).", "Our DFT code, r²SCAN+rVV10 single point, 3 runs (50 atoms): from 12 s to 15 s (both of those: 18 k-points, spin-polarised) on 16 vCPUs (AMD EPYC), summing to 39 s.", "Our DFT code, r²SCAN+rVV10 relaxation, 5 runs (50 atoms): from 12 s (18 k-points, 2 steps) to 36 s (18 k-points, 11 steps) on 16 vCPUs (AMD EPYC), summing to 1.9 min.", "Our DFT code, r²SCAN+rVV10 single point with band energies, 2 runs (50 atoms, 18 k-points): 9 s (bands at 16 k-points) and 21 s (bands at 44 k-points) on 16 vCPUs (AMD EPYC).", "Our DFT code, r²SCAN+rVV10+SOC single point with band energies (50 atoms, 12 k-points, bands at 12 k-points): 28 s on 16 vCPUs (AMD EPYC).", "Together these used 58 vCPU-minutes."]}}